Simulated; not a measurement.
{"step": "PF* → F* + P*", "face": "RhAl(110)", "about": "Part of a network of reactions for the thermal atomic layer deposition of RhAl on itself. The slab was cut from the crystal at rev-vdW-DF2's lattice (a = 2.990 Å), and is 6.4 Å thick, with its lowest 50% of atoms held and Al and Rh outermost. In rev-vdW-DF2 it had the lowest surface energy of 8 endings of 5 low-index faces that aren't polar, each in its smallest cell, at chemical potentials midway between those of the film's equilibria with its two neighbouring solids. In rev-vdW-DF2's tests of this slab with Cl, CO and an adatom, a finer k-mesh than the energies' moved an energy of adsorption by up to 0.04 eV (2.3%), a wider cell (where the site was the same) by 0.009 eV (0.5%), and more held layers by 0.06 eV (3.7%), where the percentages are of those energies' mean size.", "method": "Plane-wave PAW DFT in our DFT code. rev-vdW-DF2 made the structures and vibrations, from starts that learned potentials proposed, and r²SCAN+rVV10, optB88-vdW and RPBE are single points on those structures. optB88-vdW is close kin to rev-vdW-DF2, so their agreement shows little, and RPBE has no dispersion, so it binds large fragments too weakly. A star marks what is adsorbed. Each fragment is alone in its cell on a clean face, where a film that grows is crowded and rough. Energies are electronic, with no zero-point energy unless they say so. The slab is Al32Rh32, with its lowest 32 atoms held, in a cell of 1.01 nm² by 22.5 Å, with a dipole correction. Its k-mesh is 2×2 shifted for structures and 3×3 for energies, which are extrapolated from a Gaussian smearing of 0.2 eV. Each energy had a search for lower electronic states. rev-vdW-DF2's also tested for a magnet, and the other methods have spin only where it found one. Wavenumbers are with the slab held still, so by the reduced mass the stretch of a bond to one of its atoms is too low, by up to about half where that atom is much the lighter. Reactants and products are each at their lowest found, and apart, from runs that aren't among those timed here. Atoms count as bonded within 1.22 times the sum of their covalent radii plus 0.1 Å, and hollows of different stacking aren't told apart.", "search": "The learned potential PET-MAD began 18 scans and 40 guesses with the bonds half made, and refined the lowest, which it also tried at 24 other places. Another learned potential climbed from 32 copies of the lowest tops. DFT tried 1 of the lowest paths, and a lower one may exist. Moves between sites and conformers are taken to be faster than the step. One calculator jumped between all these structures, which is the likely cause of any warning on its trajectory's energy.", "known_errors": ["Against 15 barriers of small molecules on Ru, Rh, Ir and NiAl, derived from measurements (three are those of functionals that match molecular beams, one of them RPBE), the mean absolute error was 0.41 eV (46% of the mean size) in rev-vdW-DF2, 0.50 (55%) in r²SCAN+rVV10, 0.35 (39%) in optB88-vdW and 0.16 (18%) in RPBE. On average rev-vdW-DF2 put the 7 from the gas 0.56 eV (77%) too low, the 5 splittings on the surface 0.29 eV (31%) too low and the 3 recombinations 0.28 eV (22%) too high. In rev-vdW-DF2, 29 differences between them of over 0.2 eV (0.87 on average) were 58% off, and 86% had the right sign. So rev-vdW-DF2 missed our pass mark (0.2 eV and 25%, with differences under 50% off and 85% right in sign). RPBE met it. Trends between faces are barely tested. No measured case had a halogen, a precursor or a large ligand, or was on Mo or a silicide.", "A random 162 steps were searched again on PET-MAD alone, about three times as hard and from another seed. In rev-vdW-DF2 its top was over 0.1 eV lower (about 14% of a typical barrier) in 24, and that much higher in 11. Only 10 of the lower ones were converged saddles that lead to the products, and those were at most 0.5 eV lower.", "As a test of the program alone, VASP made r²SCAN+rVV10 single points on the same structures for 1099 steps of smaller fragments without spin. Its barriers differed from our DFT code's by a mean 0.004 eV (0.6% of their mean size), and by at most 0.03."], "outcome": "On the lowest proposed path DFT couldn't converge this step's saddle, so the barrier is only an estimate, which may be too high or too low. The top is no stationary point: DFT relaxed it with its reacting coordinates held where PET-MAD's path was highest, and with springs on any other bond within the adsorbate that was about to part. ", "reaction_energy_eV": {"rev-vdW-DF2": -0.07, "r²SCAN+rVV10": -0.2, "optB88-vdW": -0.15, "RPBE": -0.15, "range": "0.13 eV, 91% of their mean size (0.13 eV without RPBE)", "signs": "agree"}, "in_rev-vdW-DF2": {"apart": {"PF*": "F to 1 Al; P to 2 Al and 2 Rh", "F*": "F to 1 Al", "P*": "P to 2 Al and 2 Rh"}, "at_the_top": {"bonds_to_the_slab_Å": {"F1–Al(s)": [2.41], "P2–Rh(s)": [2.31, 2.31], "P2–Al(s)": [2.76, 2.94]}, "own_bonds_Å": {"F1–P2": 1.69}, "bader_charge_e": -0.27, "bader_charges_e": {"F1": -0.82, "P2": 0.55}, "work_function_eV": {"clean": 5.05, "with_it": 5.22}, "d_band_centre_of_the_bonded_atoms_when_clean_eV": -1.61, "largest_move_of_a_slab_atom_Å": 0.15, "wavenumbers_cm-1": "82i 123 158 228 279 611", "structure_Å": "F1 0.00 0.00 2.36; P2 -1.29 0.91 1.75; Al(s) 0.47 -0.33 0.02; Al(s) -3.16 2.24 -0.08; Rh(s) -0.53 2.13 -0.06; Rh(s) -2.19 -0.21 -0.06"}}, "run_times": ["a search for a fragment's poses with the learned potential PET-MAD (66 atoms): 80 s on 16 vCPUs (AMD EPYC).", "a search for a step's saddles with the learned potential PET-MAD (66 atoms): 389 s on 16 vCPUs (AMD EPYC).", "rev-vdW-DF2 search for a saddle and its ends in our DFT code, with the learned potential PET-MAD choosing the steps (66 atoms): 444 s on 16 vCPUs (AMD EPYC).", "rev-vdW-DF2 relaxation of a slab in our DFT code (64 atoms): 21 s on 16 vCPUs (AMD EPYC).", "rev-vdW-DF2 single point on a slab in our DFT code, with a search for lower electronic states, 3 runs (64 to 66 atoms): 12 to 176 s each on 16 vCPUs (AMD EPYC).", "r²SCAN+rVV10 single point on a slab in our DFT code, with a search for lower electronic states, 2 runs (64 to 66 atoms): 55 to 90 s each on 16 vCPUs (AMD EPYC).", "optB88-vdW single point on a slab in our DFT code, with a search for lower electronic states, 2 runs (64 to 66 atoms): 19 to 124 s each on 16 vCPUs (AMD EPYC, Intel Xeon).", "RPBE single point on a slab in our DFT code, with a search for lower electronic states, 2 runs (64 to 66 atoms): 16 to 40 s each on 16 vCPUs (AMD EPYC, Intel Xeon).", "searches for saddles and their ends with a learned potential, and not DFT (66 atoms): 6 s on one shared H100.", "rev-vdW-DF2 force constants of an adsorbate by finite differences in our DFT code (66 atoms): 92 s on 16 vCPUs (AMD EPYC)."]}